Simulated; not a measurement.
{"formula": "YNb2O6", "space_group": "C2/m", "property": "magnetic ground state among collinear orders", "method": {"name": "r²SCAN", "program": "dft", "known_error": "On oxides and halides that come out as metals without a U in our tests, it told rightly whether a magnet has a net moment or is an antiferromagnet in 25 of 44, and gave moments to 32 of 38 that have no magnetic order. Its competing phases and elements may have used one too. Put on one zero, their energies agreed within 0.13 meV per atom in nine of ten, but about one magnetic run in fifty ended in another state."}, "notes": ["The moments are spins alone, and a site's is that within a sphere whose radius is about 0.4 of its atom's shortest bond.", "Without a U, r²SCAN can turn an insulating oxide or halide with moments into a metal.", "r²SCAN can give a metal moments that are too large, or that the real one lacks, and can choose the wrong order."], "caution": "Some of these results are doubtful; see the notes after them.", "structure": {"cell": {"a": 10.153, "b": 3.832, "c": 7.079, "beta": 117.36}, "sites": [["Y", "2a", 0, 0, 0], ["Nb", "4i", 0.1795, 0, 0.6255], ["O", "4i", 0.022, 0, 0.6945], ["O", "4i", 0.2826, 0, 0.4106], ["O", "4i", 0.3519, 0, 0.8945]], "relaxed_in": "r²SCAN", "starting_structure": "a calculated one from the Alexandria database"}, "values": {"magnetic_order": "antiferromagnetic", "kind_of_order_is_decided_in_this_method": true, "net_moment_μB_per_formula_unit": 0.0, "site_moments_μB": {"Nb": [0.21, -0.21]}, "list_of_orders": [{"order": "the ground state's order (spins opposed in none of the Nb–Nb pairs at 3.24 Å, all at 3.35 Å and none at 5.18 Å)", "energy_meV_per_magnetic_atom": -4.8}, {"order": "spins opposed in none of the Nb–Nb pairs at 3.24 Å, none at 3.35 Å and all at 5.18 Å", "energy_meV_per_magnetic_atom": -3.9}, {"order": "spins opposed in all of the Nb–Nb pairs at 3.24 Å, all at 3.35 Å and all at 5.18 Å", "energy_meV_per_magnetic_atom": -2.1}, {"order": "spins opposed in none of the Nb–Nb pairs at 3.24 Å, all at 3.35 Å and all at 5.18 Å", "energy_meV_per_magnetic_atom": -1.5}, {"order": "parallel spins", "energy_meV_per_magnetic_atom": 0}]}, "ground_state": {"method": "r²SCAN", "program": "dft", "energy_above_hull_meV_per_atom": 98}, "notes_on_the_results": {"notes": ["By their coarse meshes of k-points, the list's energies can be several meV off.", "Spins are parallel out to 3.24 Å, and opposed in all of the Nb–Nb pairs at 3.35 Å and in none at 3.83 Å. The pairs that O bridges at over 140° are Nb–O–Nb at 3.83 Å (148°), all parallel.", "This is the lowest state found from 14 collinear starts. The list's distances and energies, per Nb, are from rougher runs with fewer k-points, on the structure relaxed from parallel spins. With the full k-points, and relaxed only where that promised a gain, this state lies 4.6 meV per Nb below parallel spins. Relaxing this order promised next to no gain, so its structure is the one to which the parallel start relaxed. The list leaves out further states, from −0.3 up."]}}